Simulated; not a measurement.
{"formula": "YUPt6", "space_group": "P4/mmm", "property": "electric field gradients and quadrupole couplings", "method": {"name": "r²SCAN", "program": "dft", "known_error": "These runs use the DFT code's usual PAW data, as the ground state did."}, "notes": ["The gradients are for atoms at rest. Vzz is the tensor's principal value of largest size. A site's number counts its element's sites in the structure's order.", "Spin–orbit coupling is left out, which can move the gradients at and beside U and Pt. In our tests it moved some heavy elements' by next to nothing, and Bi's in Bi₂Se₃ by over half.", "The gradients are those of the magnetic state, whose order, uneven filling of the orbitals or slight distortion can give a site a gradient or an asymmetry that the structure's symmetry forbids. Where it makes a site's atoms differ, the largest is given.", "The remaining notes are on the crystal's structure and ground state.", "A partly filled 5f shell has several states in r²SCAN, and a calculation can end in one that is up to 0.1 eV per atom above the lowest, with another gap and another ranking of the magnetic orders. In our tests, r²SCAN's volumes for metals with moments on uranium ran from 4% too small to 7% too large.", "DFT can miss strong correlation in the 5f bands of uranium, so the real states at the Fermi level may be quite different.", "r²SCAN can give a metal moments that are too large, or that the real one lacks, and can choose the wrong order."], "caution": "Some of these results are doubtful; see the notes after them.", "values": {"sites": {"Y": {"Vzz_1e21_V_per_m2": 0.18, "asymmetry": 0.0}, "U": {"Vzz_1e21_V_per_m2": null}, "Pt1": {"Vzz_1e21_V_per_m2": -11.9, "asymmetry": 0.0, "Vzz_axis": "along c"}, "Pt2": {"Vzz_1e21_V_per_m2": -15.8, "asymmetry": 0.0, "Vzz_axis": "along c"}, "Pt3": {"Vzz_1e21_V_per_m2": -13.9, "asymmetry": 0.16, "Vzz_axis": "at right angles to c"}}}, "structure": {"cell": {"a": 4.121, "c": 8.234}, "sites": [["Y", "1a", 0, 0, 0], ["U", "1b", 0, 0, 0.5], ["Pt", "1c", 0.5, 0.5, 0], ["Pt", "1d", 0.5, 0.5, 0.5], ["Pt", "4i", 0, 0.5, 0.2522]], "relaxed_in": "r²SCAN", "starting_structure": "a calculated one from the Alexandria database"}, "ground_state": {"method": "r²SCAN", "program": "dft", "energy_above_hull_meV_per_atom": 0, "magnetic_order": "ferromagnetic", "kind_of_order_is_decided_in_this_method": false}, "notes_on_the_results": {"notes": ["In 10²¹ V/m², Vzz comes out as −7.58 (asymmetry 0.00) at U. That isn't given as a value, since the f shell may be partly filled, and this calculation can't be relied on for which of its orbitals are filled.", "By Löwdin's projections in the DFT code, Pt1's d orbitals hold 9.06 electrons, and dxy + dx²−y² − (dxz + dyz)/2 − dz² is +0.03, with z along the axis of Vzz; Pt2's d orbitals hold 8.89 electrons, and dxy + dx²−y² − (dxz + dyz)/2 − dz² is −0.08, with z along the axis of Vzz; Pt3's d orbitals hold 8.96 electrons, and dxy + dx²−y² − (dxz + dyz)/2 − dz² is −0.02, with z along the axis of Vzz. These counts move charge from anions to cations, so they compare only between sites with like neighbours, and to about 0.03 electron. A positive imbalance makes Vzz more positive, but uneven p orbitals, which aren't counted, often outweigh it.", "The gradient at Pt1, Pt2 and Pt3 is what is left of large parts that cancel.", "At Y, a coarser mesh of k-points may change the gradient by up to a quarter, or by 0.04 × 10²¹ V/m² where it is small.", "We haven't compared a gradient at Pt1, Pt2 and Pt3 with measurement, so the known error doesn't cover it.", "The remaining notes are on the crystal's structure and ground state.", "The ground state's moments on uranium are the spins alone, without the orbital moments that spin–orbit coupling brings. The real moments on uranium, and their order, may be quite different, and in many such metals they vanish.", "The magnetic order is undecided, since the states that were compared may fill their orbitals differently."]}, "run_times": {"this_property": ["r²SCAN single point with electric field gradients, 3 runs (8 atoms, 2,744 k-points, spin-polarised): 51 s to 1.9 min each on 16 vCPUs (Intel Xeon), summing to 4.0 min.", "r²SCAN search for the lowest filling of the orbitals with electric field gradients (8 atoms, 2,744 k-points, spin-polarised): 2.5 min on 16 vCPUs (Intel Xeon).", "r²SCAN single point with electric field gradients on a coarser k-mesh as a check (8 atoms, 1,280 k-points, spin-polarised): 2.0 min on 4 vCPUs (Intel Xeon).", "r²SCAN single point (8 atoms, 576 k-points, spin-polarised): 2.3 min on 4 vCPUs (Intel Xeon).", "Together these used 2.0 vCPU-hours."]}}